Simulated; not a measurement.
{"formula": "CaGe2O5", "space_group": "Pbam", "property": "point defect", "of": {"defect": "Co on Ge's site", "site": ["Ge", "4e", 0, 0, 0.2466]}, "method": {"name": "r²SCAN supercell at one k-point, searched from several starting structures in PBEsol, corrected for its size, and set against HSE06's band edges", "program": "VASP 6.6.1, with our DFT code for the band edges and the permittivity, and pydefect 0.10.1 for the correction", "known_error": "Twenty-nine levels of Ti to Cu, nearly all in tetrahedral semiconductors, were 0.2 eV from measured ones on average, but both in gaps of over 3.5 eV were 0.8 too high; formation energies were 0.5 eV off for Schottky and Frenkel pairs, nearly all in halides, and a like calculation of neutral oxygen vacancies was 0.8 eV off."}, "notes": ["Where Co has a partly filled d or f shell, its levels are less sure, since r²SCAN misplaces such a shell.", "The remaining notes are on the crystal's structure and ground state.", "The measured crystal that matches it was made under high pressure, and may be only metastable at normal pressure.", "The gap in r²SCAN is typically 20 to 30% too narrow, by our tests."], "caution": "Some of these results are doubtful; see the notes after them.", "values": {"host_band_gap_eV": 4.88, "stable_charges": [1, 0, -1, -2], "transition_levels": [{"charges": "+1/0", "above_valence_band_eV": 1.17, "below_conduction_band_eV": 3.71}, {"charges": "0/-1", "above_valence_band_eV": 2.44, "below_conduction_band_eV": 2.44}, {"charges": "-1/-2", "above_valence_band_eV": 4.52, "below_conduction_band_eV": 0.36}], "formation_energy_with_fermi_level_at_valence_band_top_eV": {"+1": -0.48, "0": 0.68, "-1": 3.12, "-2": 7.64}, "formation_energy_with_fermi_level_in_mid_gap_eV": 0.68, "growth_for_these_energies": {"favours_the_defect": "most", "chemical_potentials_from_elements_at_0_K_eV": {"Co": -1.72, "Ge": -3.4}, "in_equilibrium_with": ["O₂ gas at 1000 K and 1 bar", "solid CaGeO₃ from the Materials Project", "solid Co₃O₄ from the Materials Project"]}, "unpaired_electrons": {"+1": 2, "0": 1, "-1": 0, "-2": 3}, "capture_of_a_carrier": {"charge_before": -1, "captures": "hole", "zero_phonon_line_eV": 2.44, "relaxation_energy_eV": 0.72, "mean_phonon_energy_meV": 68, "huang_rhys_factor": 10.6, "classical_barrier_to_nonradiative_capture_eV": 1.02, "emission_peak_if_radiative_eV": 1.72, "emission_width_at_300_K_eV": 0.56}}, "structure": {"cell": {"a": 7.314, "b": 8.294, "c": 5.722}, "sites": [["Ca", "4g", 0.1352, 0.3337, 0], ["Ge", "4e", 0, 0, 0.2466], ["Ge", "4h", 0.1086, 0.6458, 0.5], ["O", "4f", 0, 0.5, 0.2918], ["O", "4g", 0.1573, 0.0552, 0], ["O", "4h", 0.1567, 0.0719, 0.5], ["O", "8i", 0.1057, 0.7926, 0.2602]], "relaxed_in": "r²SCAN", "starting_structure": "a measured one from the Crystallography Open Database"}, "ground_state": {"method": "r²SCAN", "program": "our DFT code", "energy_above_hull_meV_per_atom": 0, "magnetic_order": "none"}, "notes_on_the_results": {"notes": ["Charges from +1 to −3 were calculated, in a supercell of 128 atoms whose images lie 11.4 Å apart. There, at one mean-value k-point, away from Γ, VASP relaxed 22 defect structures with PBEsol, and then, with r²SCAN, the best at each charge that the defect held. A relaxation stops, often at its first step in the second functional, once it is predicted to gain under 4 meV more in the first or 8 meV in the second, and that gain is counted. One that runs out of steps may have up to 50 meV left. The size correction (after Kumagai and Oba) uses a static permittivity of 9.2 to 10.8 by axis. Of two sites it is on the one that is lowest at a charge of −1, by 1.18 eV in PBEsol. Its other charges were started only there, and on another site its levels may differ.", "Aligned by the mean electrostatic potential, HSE06's valence-band top lies 0.79 eV below r²SCAN's, and its conduction-band bottom 0.33 eV above r²SCAN's, whose gap is 3.76 eV with the supercell's settings. Unless it is said below, a deep level stays put while those edges move, so its depth changes by that edge's shift.", "At a charge of −1, it has 6 O at 1.90 to 1.94 Å, where Ge had 6 O at 1.88 to 1.94 Å. At a charge of −2, with three unpaired electrons and 89% of the atoms' spin on one Co, it has 6 O at 2.01 to 2.06 Å, where Ge had 6 O at 1.88 to 1.94 Å. At a charge of 0, with one unpaired electron and 86% of the atoms' spin on one Co, it has 6 O at 1.86 to 1.92 Å, where Ge had 6 O at 1.88 to 1.94 Å. At a charge of +1, with two unpaired electrons and 68% of the atoms' spin on one Co, it has 6 O at 1.83 to 1.92 Å, where Ge had 6 O at 1.88 to 1.94 Å.", "At a charge of −1 the defect can capture a hole from the valence-band top, which frees 2.44 eV. The atoms then move, by 0.9 amu^½ Å in mass-weighted distance, and give 0.72 eV to phonons, so the emission peaks at 1.72 eV. Of that relaxation, 0.30 eV is the correction for the cell's size, mostly for the ions' polarisation beyond it. The motion and its forces are only those within the cell. By the forces that set off that motion, the phonons' mean energy is 68 meV, and so the Huang–Rhys factor is 11. That makes the band 0.52 eV wide at half its height in the cold, and 0.56 eV at 300 K. The two states' parabolas cross 1.0 eV up, which is the classical barrier to capture without light. Any error in HSE06's gap passes into these energies. Stiff modes rule the phonons' mean energy, so the Huang–Rhys factor is a lower bound. This isn't the light of a transition within Co's own d or f shells, which wasn't calculated. The hole is taken from its band's edge, though by this method it first traps itself in this crystal, by 0.86 eV, which would lower the zero-phonon line by as much. In our tests in GaN, this method's emission peaks were 0.15 to 0.9 eV too low.", "O₂ is taken as no richer than at 1000 K and 1 bar, and all else is at 0 K. With the Fermi level less than 0.48 eV above the valence-band top, or less than 1.75 eV below the conduction-band bottom, its energy is below zero, so it would form until it had pushed the Fermi level back.", "Only the nearest neighbours are listed, so longer bonds may be left out. HSE06 often makes so wide a gap too narrow, by a few tenths of an eV or, in the widest, by over 2 eV, so levels may lie further from one edge or both than is given, and one just inside the true gap may be missed. The edges' error also passes into the formation energies of charged states, and of those with a shallow or localised carrier."]}, "run_times": {"this_property": ["Our DFT code, r²SCAN single point (32 atoms, 24 k-points): 15 s on 4 vCPUs (AMD EPYC).", "Our DFT code, HSE06 single point with band energies (32 atoms, 16 k-points, bands at 1 k-point): 75 s on 16 vCPUs (AMD EPYC).", "Our DFT code, r²SCAN single point with band energies (32 atoms, 60 k-points, bands at 4 k-points): 20 s on 4 vCPUs (AMD EPYC).", "Our DFT code, r²SCAN DFPT Γ-point phonons, permittivity and Born charges with their ground state (32 atoms, 24 k-points, further k-points of its own for the field's response): 90 s on 16 vCPUs (AMD EPYC).", "pydefect, finite-size charge corrections, 24 runs: 2 to 3 s each on 4 vCPUs, summing to 52 s.", "Its runs, timed or not, include those on the perfect crystal, and any on an element, but not those behind its hull of competing phases."]}}